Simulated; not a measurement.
{"formula": "ZnTe", "space_group": "P6_3mc", "property": "point defect", "of": {"defect": "Co on Zn's site"}, "method": {"name": "r²SCAN+rVV10 supercell at one k-point, searched from several starting structures in PBEsol, corrected for its size, and set against HSE06's band edges", "program": "VASP 6.6.1, with our DFT code for the band edges and the permittivity, and pydefect 0.10.1 for the correction", "known_error": "Twenty-nine levels of Ti to Cu, nearly all in tetrahedral semiconductors, were 0.2 eV from measured ones on average, but both in gaps of over 3.5 eV were 0.8 too high; formation energies were 0.5 eV off for Schottky and Frenkel pairs, nearly all in halides, and a like calculation of neutral oxygen vacancies was 0.8 eV off."}, "notes": ["Charges from +3 to −3 were calculated, in a supercell of 48 atoms whose images lie 11.1 Å apart. There, at one mean-value k-point, away from Γ, VASP relaxed 36 defect structures with PBEsol, and then, with r²SCAN+rVV10, the best at each charge that the defect held. A relaxation stops, often at its first step in the second functional, once it is predicted to gain under 4 meV more in the first or 8 meV in the second, and that gain is counted. One that runs out of steps may have up to 50 meV left. The size correction (after Kumagai and Oba) uses a static permittivity of 9.8 to 10.3 by axis.", "Where Co has a partly filled d or f shell, its levels are less sure, since r²SCAN misplaces such a shell.", "Only the nearest neighbours are listed, so longer bonds may be left out.", "The remaining notes are on the crystal's structure and ground state.", "A real form can lie above another if it is made at high pressure or temperature. DFT can also misrank two forms, as r²SCAN puts rutile above anatase, and hcp Co above bcc.", "The gap in r²SCAN+rVV10 is typically 20 to 30% too narrow, by our tests.", "With spin–orbit coupling a gap in r²SCAN+rVV10 is usually too narrow, so it needn't be nearer the real one than the gap without."], "caution": "Some of these results are doubtful; see the notes after them.", "values": {"host_band_gap_eV": 2.34, "stable_charges": [0, -1], "transition_levels": [{"charges": "0/-1", "above_valence_band_eV": 1.36, "below_conduction_band_eV": 0.99}], "formation_energy_with_fermi_level_at_valence_band_top_eV": {"0": 0.41, "-1": 1.76, "-2": 4.72}, "formation_energy_with_fermi_level_in_mid_gap_eV": 0.41, "growth_for_these_energies": {"favours_the_defect": "most", "chemical_potentials_from_elements_at_0_K_eV": {"Co": 0.0, "Zn": -0.77}, "in_equilibrium_with": ["elemental Co", "solid CoTe₂ from the Materials Project"]}, "unpaired_electrons": {"0": 3, "-1": 2}, "capture_of_a_carrier": {"charge_before": -1, "captures": "hole", "zero_phonon_line_eV": 1.36, "relaxation_energy_eV": 0.15, "mean_phonon_energy_meV": 16, "huang_rhys_factor": 9.4, "classical_barrier_to_nonradiative_capture_eV": 2.49, "emission_peak_if_radiative_eV": 1.21, "emission_width_at_300_K_eV": 0.21}}, "structure": {"cell": {"a": 4.288, "c": 7.065}, "sites": [["Zn", "2b", "1/3", "2/3", 0], ["Te", "2b", "1/3", "2/3", 0.3732]], "relaxed_in": "r²SCAN+rVV10", "starting_structure": "a measured one from the Crystallography Open Database"}, "ground_state": {"method": "r²SCAN+rVV10", "program": "our DFT code", "energy_above_hull_meV_per_atom": 6, "magnetic_order": "none"}, "notes_on_the_results": {"notes": ["Aligned by the mean electrostatic potential, HSE06's valence-band top lies 0.25 eV below r²SCAN+rVV10's, and its conduction-band bottom 0.22 eV above r²SCAN+rVV10's, whose gap is 1.88 eV with the supercell's settings. These values leave out spin–orbit coupling, which narrows the ground state's gap by 0.28 eV. Unless it is said below, a deep level stays put while those edges move, so its depth changes by that edge's shift.", "At a charge of 0, with three unpaired electrons and 88% of the atoms' spin on one Co, it has 4 Te at 2.59 Å, where Zn had 4 Te at 2.63 Å. At a charge of −1, with two unpaired electrons and 97% of the atoms' spin on one Co, it has 4 Te at 2.58 Å, where Zn had 4 Te at 2.63 Å.", "At a charge of −1 the defect can capture a hole from the valence-band top, which frees 1.36 eV. The atoms then move, by 2.7 amu^½ Å in mass-weighted distance, and give 0.15 eV to phonons, so the emission peaks at 1.21 eV. Of that relaxation, 0.05 eV is the correction for the cell's size, mostly for the ions' polarisation beyond it. The motion and its forces are only those within the cell. By the forces that set off that motion, the phonons' mean energy is 16 meV, and so the Huang–Rhys factor is 9.4. That makes the band 0.11 eV wide at half its height in the cold, and 0.21 eV at 300 K. The two states' parabolas cross 2.5 eV up, which is the classical barrier to capture without light. Any error in HSE06's gap passes into these energies. Stiff modes rule the phonons' mean energy, so the Huang–Rhys factor is a lower bound. This isn't the light of a transition within Co's own d or f shells, which wasn't calculated. In our tests in GaN, this method's emission peaks were 0.15 to 0.9 eV too low.", "These numbers aren't settled, and are only for information. With the Fermi level at the valence-band top, the formation energy came out at 2.18 eV at a charge of +3.", "With the Fermi level at the valence-band top, the formation energy is 7.98 eV at a charge of −3. By these runs that charge is never stable, and in a larger cell the defect may not keep it.", "With the Fermi level less than 0.58 eV below the conduction-band bottom its energy is below zero, so it would form until it had pushed the Fermi level back.", "The remaining notes are on the crystal's structure and ground state.", "The crystal lies 6 meV per atom above another structure of this formula, a measured one (COD 1540181) in space group F-43m."]}, "run_times": {"this_property": ["Our DFT code, r²SCAN single point, 2 runs (4 atoms): 5 s (108 k-points) and 8 s (486 k-points) on 4 vCPUs (AMD EPYC).", "Our DFT code, r²SCAN single point with band energies, 3 runs (4 atoms): from 5 s (108 k-points, bands at 3 k-points) to 9 s (108 k-points, bands at 64 k-points) on 4 vCPUs (AMD EPYC), summing to 21 s.", "Our DFT code, HSE06 single point with band energies (4 atoms, 108 k-points, bands at 2 k-points): 36 s on 16 vCPUs (AMD EPYC).", "Our DFT code, r²SCAN DFPT Γ-point phonons, permittivity and Born charges with their ground state (4 atoms, 196 k-points, 600-point k-mesh for the density and further k-points of its own for the field's response): 79 s on 4 vCPUs (AMD EPYC).", "pydefect, finite-size charge corrections, 44 runs: 2 to 3 s each on 4 vCPUs (AMD EPYC), summing to 1.8 min.", "Its runs, timed or not, include those on the perfect crystal, and any on an element, but not those behind its hull of competing phases."]}}